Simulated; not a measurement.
{"material": "AgSbO₃/KNb₀.₅Sb₀.₅O₃ on SrTiO₃(001)", "family": "junctions of perovskite oxides", "design": {"substrate": "SrTiO3", "face": "001", "first": "AgSbO3", "second": "KNb0.5Sb0.5O3"}, "junction": "AgSbO₃/KNb₀.₅Sb₀.₅O₃ on SrTiO₃(001)", "structure": "perovskite", "substrate": "SrTiO₃", "face": "(001)", "method": {"program": "dft", "version": "0.2.0 for most permittivities and relaxations of superlattices", "settings": "PAW at 520 eV. Each layer is relaxed in r²SCAN as a strained bulk crystal. Its band edges are those of a dielectric-dependent hybrid, which is PBE0 with its share of exact exchange set once to the inverse of the layer's electronic permittivity in r²SCAN. r²SCAN adds the shifts from a finer k-mesh and from spin–orbit coupling. The potentials at the atoms of an r²SCAN superlattice line up the two layers, whose middles are held while the interfaces relax, and the barriers are the mean of its two interfaces'."}, "check_against_measurements": {"summary": "The barrier for holes was compared with five measured junctions (Schafranek et al., 2011; Treske et al., 2015; Baniecki et al., 2017; Kim et al., 2019; Hoffmann et al., 2026), which are too few for a verdict. Two of the five are photoemission values that their authors think 0.3 and 0.4 eV too small, and two more junctions were left out since laboratories disagree. Its mean error was 0.58 eV in a value, more than the measured values' mean size of 0.34 eV, and 0.43 eV in a change between two junctions, which beats predicting no change (0.73 eV) only through one of the five. Two barriers calculated as 1.1 eV were measured as 0.16 and 0.30 eV, and one calculated as −0.54 eV as 0.15 eV. HSE06, which hadn't been chosen beforehand, did better on the same five, with 0.37 eV in a value and 0.16 eV in a change. The barrier for electrons did worse than predicting no change, with a mean error of 1.2 eV on six junctions, whose values were derived from valence offsets and gaps, or from tunnelling fits that their authors call underestimates (Kim et al., 2017 and 2019; Cho et al., 2021). Alloys and the gaps are unchecked.", "properties": {"barrier for holes": {"bar": "missed, with too few cases, an error in a change of 0.43 eV, against a bar of 0.35 and 0.73 for predicting no change, and an error in a value of 0.58 eV, against a bar of 0.17", "least_change_taken_as_resolved": "0.75 eV"}}, "failed": {"barrier for electrons": "an error in a change of 0.83 eV, against a bar of 0.13 and 0.27 for predicting no change"}}, "warnings": "An alloy is one small ordered cell, the interfaces are undoped, and the atoms don't vibrate. Whether a layer could be grown, or would relax its strain, separate or take another structure, is untested. Each bulk layer keeps a centre of inversion, so a ferroelectric is calculated unpolarised. The superlattice's free planes can polarise. In five junctions with a titanate, barring their moves in the plane changed the r²SCAN line-up by up to 0.05 eV. Relaxed in the DFT code's r²SCAN, eleven alloys' lattice constants lay from 0.1% below to 0.8% above the interpolated ones, so an alloy's strains can be out by that much. Two B cations in equal amounts are in rock-salt order, whose gap may be far from a random alloy's. The layers share an AO plane at one interface and a BO₂ plane at the other, and the barriers are the mean of the two. Those planes leave no charge even where the cations' valences differ, so any electron gas is left out.", "definitions": "The barrier for electrons is the second layer's conduction edge less the first's, and that for holes is the first's valence edge less the second's. Of the four methods, the last is the result, and the only one that the check against measurements speaks of. The substrate only sets the lattice in the plane. Strain is positive under tension, against a lattice that in an alloy is interpolated linearly between calculated ones.", "barriers_from_the_first_layer_into_the_second_eV": {"r²SCAN": {"electrons": 2.343, "holes": 0.846}, "HSE06": {"electrons": 2.67, "holes": 0.7}, "dielectric-dependent hybrid": {"electrons": 2.773, "holes": 1.128}, "that hybrid with spin–orbit coupling": {"electrons": 2.768, "holes": 1.187}}, "calculated_alignment": "straddling (type I)", "layers": [{"material": "AgSbO₃", "is_an_ordered_model_of_an_alloy": false, "strains_along_the_cell_vectors_in_the_plane_percent": [0.05, 0.05], "principal_strains_in_the_plane_percent": [0.05, 0.05], "strain_along_the_growth_percent": -0.03, "mean_bonds_A": {"Sb–O": 1.999}, "mean_B_O_B_angles_degrees": {"in the plane": 155.3, "across the plane": 155.1}, "electronic_permittivity_r2scan": 6.03, "share_of_exact_exchange": 0.166, "orbitals_of_the_edges_r2scan": {"valence": {"O 2s": 0.007, "O 2p": 0.339, "Sb 5p": 0.006, "Ag 4d": 0.645}, "conduction": {"O 2s": 0.174, "O 2p": 0.365, "Sb 5s": 0.211, "Ag 5s": 0.159, "Ag 4d": 0.089}}, "gap_eV": {"r²SCAN": 0.189, "HSE06": 1.047, "dielectric-dependent hybrid": 1.056, "that hybrid with spin–orbit coupling": 0.999}, "structure_before_relaxing_A": {"symbols": ["O", "O", "O", "O", "O", "O", "O", "O", "O", "O", "O", "O", "Sb", "Sb", "Sb", "Sb", "Ag", "Ag", "Ag", "Ag"], "cell": [[5.524, 0.0, 0.0], [0.0, 5.524, 0.0], [0.0, 0.0, 7.805455]], "positions": [[1.2429, 1.5191, -0.195133], [4.0049, 1.2429, 0.195133], [1.5191, 4.2811, -0.195133], [4.2811, 4.0049, 0.195133], [0.276204, 0.0, 1.951364], [2.485796, 2.762, 1.951364], [1.5191, 1.2429, 4.097861], [4.2811, 1.5191, 3.707595], [1.2429, 4.0049, 4.097861], [4.0049, 4.2811, 3.707595], [-0.276204, 0.0, 5.854092], [3.038204, 2.762, 5.854092], [0.0, 0.0, 0.0], [2.762, 2.762, 0.0], [0.0, 0.0, 3.902728], [2.762, 2.762, 3.902728], [2.762, 0.0, 1.951364], [0.0, 2.762, 1.951364], [2.762, 0.0, 5.854092], [0.0, 2.762, 5.854092]]}, "structure_after_relaxing_A": {"symbols": ["O", "O", "O", "O", "O", "O", "O", "O", "O", "O", "O", "O", "Sb", "Sb", "Sb", "Sb", "Ag", "Ag", "Ag", "Ag"], "cell": [[5.524, 0.0, 0.0], [0.0, 5.524, 0.0], [0.0, 0.032495, 7.805707]], "positions": [[1.16808, 1.625735, 7.500902], [3.93008, 1.16876, 0.304805], [1.59392, 4.387735, 7.500902], [4.35592, 3.93076, 0.304805], [0.431335, 0.008124, 1.951427], [2.330665, 2.770124, 1.951427], [1.59392, 1.185007, 4.207658], [4.35592, 1.609488, 3.598049], [1.16808, 3.947007, 4.207658], [3.93008, 4.371488, 3.598049], [5.092665, 0.024371, 5.85428], [3.193335, 2.786371, 5.85428], [0.0, 0.0, -0.0], [2.762, 2.762, 0.0], [0.0, 0.016247, 3.902853], [2.762, 2.778247, 3.902853], [2.759976, 0.008124, 1.951427], [0.002024, 2.770124, 1.951427], [2.764024, 0.024371, 5.85428], [-0.002024, 2.786371, 5.85428]]}}, {"material": "KNb₀.₅Sb₀.₅O₃", "is_an_ordered_model_of_an_alloy": true, "strains_along_the_cell_vectors_in_the_plane_percent": [-1.87, -1.87], "principal_strains_in_the_plane_percent": [-1.87, -1.87], "strain_along_the_growth_percent": 0.66, "mean_bonds_A": {"Nb–O": 1.971, "Sb–O": 1.968}, "mean_B_O_B_angles_degrees": {"in the plane": 179.9, "across the plane": 180.0}, "electronic_permittivity_r2scan": 4.39, "share_of_exact_exchange": 0.228, "orbitals_of_the_edges_r2scan": {"valence": {"O 2p": 1.0}, "conduction": {"O 2s": 0.216, "O 2p": 0.115, "Nb 4d": 0.332, "Sb 5s": 0.332}}, "gap_eV": {"r²SCAN": 3.378, "HSE06": 4.417, "dielectric-dependent hybrid": 4.957, "that hybrid with spin–orbit coupling": 4.954}, "structure_before_relaxing_A": {"symbols": ["O", "O", "O", "O", "O", "O", "O", "O", "O", "O", "O", "O", "Nb", "Sb", "Sb", "Nb", "K", "K", "K", "K"], "cell": [[5.524, 0.0, 0.0], [0.0, 5.524, 0.0], [0.0, 0.0, 8.05044]], "positions": [[1.2429, 1.5191, -0.201276], [4.0049, 1.2429, 0.201276], [1.5191, 4.2811, -0.201276], [4.2811, 4.0049, 0.201276], [0.276179, 0.0, 2.01261], [2.485821, 2.762, 2.01261], [1.2429, 1.5191, 4.226496], [4.0049, 1.2429, 3.823944], [1.5191, 4.2811, 4.226496], [4.2811, 4.0049, 3.823944], [-0.276179, 0.0, 6.03783], [3.038179, 2.762, 6.03783], [0.0, 0.0, 0.0], [2.762, 2.762, 0.0], [0.0, 0.0, 4.02522], [2.762, 2.762, 4.02522], [2.762, 0.0, 2.01261], [0.0, 2.762, 2.01261], [2.762, 0.0, 6.03783], [0.0, 2.762, 6.03783]]}, "structure_after_relaxing_A": {"symbols": ["O", "O", "O", "O", "O", "O", "O", "O", "O", "O", "O", "O", "Nb", "Sb", "Sb", "Nb", "K", "K", "K", "K"], "cell": [[5.524, 0.0, 0.0], [0.0, 5.524, 0.0], [-0.00164, 0.0, 8.012578]], "positions": [[1.379662, 1.382944, 8.012731], [4.141054, 1.381322, -0.000164], [1.381306, 4.142678, 8.012742], [4.142698, 4.141056, -0.000153], [0.000205, 1.4e-05, 2.004129], [2.760975, 2.762014, 2.00216], [1.378234, 1.380678, 4.006125], [4.142482, 1.379056, 4.006442], [1.379879, 4.144944, 4.006136], [4.144126, 4.143322, 4.006453], [5.522155, -1.4e-05, 6.008449], [2.761385, 2.761986, 6.010418], [-0.0, 0.0, 0.0], [2.762, 2.762, -0.0], [-0.00082, 0.0, 4.006289], [2.76118, 2.762, 4.006289], [2.762148, 0.000395, 2.003129], [-0.000968, 2.762395, 2.00316], [2.760212, -0.000395, 6.009449], [-0.000672, 2.761605, 6.009417]]}}], "superlattice": {"thicknesses_A": {"AgSbO₃": 21.5, "KNb₀.₅Sb₀.₅O₃": 26.0}, "atoms_held": [1, 3, 6, 8, 11, 14, 17, 20, 23, 26, 29, 31, 34, 36, 39, 42, 45, 48, 51, 53, 56, 59, 63, 66, 70, 73, 76, 79, 82, 85, 89, 92, 95, 98, 102, 105, 108, 111, 115, 118], "structure_before_relaxing_A": {"symbols": ["O", "O", "O", "O", "O", "O", "O", "O", "O", "O", "O", "O", "O", "O", "O", "O", "O", "O", "O", "O", "O", "O", "O", "O", "O", "O", "O", "O", "O", "O", "O", "O", "O", "Sb", "Sb", "Sb", "Sb", "Sb", "Sb", "Sb", "Sb", "Sb", "Sb", "Sb", "Ag", "Ag", "Ag", "Ag", "Ag", "Ag", "Ag", "Ag", "Ag", "Ag", "Ag", "O", "O", "O", "O", "O", "O", "O", "O", "O", "O", "O", "O", "O", "O", "O", "O", "O", "O", "O", "O", "O", "O", "O", "O", "O", "O", "O", "O", "O", "O", "O", "O", "O", "O", "O", "O", "O", "O", "O", "Nb", "Nb", "Nb", "Sb", "Sb", "Sb", "Sb", "Sb", "Sb", "Sb", "Nb", "Nb", "Nb", "K", "K", "K", "K", "K", "K", "K", "K", "K", "K", "K", "K", "K"], "cell": [[5.524, 0.0, 0.0], [0.0, 5.524, 0.0], [-0.00533, 0.089361, 47.506573]], "positions": [[1.16275, 1.682601, 47.201768], [1.16808, 1.625735, 7.500902], [1.16808, 1.65823, 15.306609], [3.93008, 1.201255, 8.110512], [3.93008, 1.23375, 15.916219], [1.58859, 4.444601, 47.201768], [1.59392, 4.387735, 7.500902], [1.59392, 4.42023, 15.306609], [4.35592, 3.963255, 8.110512], [4.35592, 3.99575, 15.916219], [0.431335, 0.008124, 1.951427], [0.431335, 0.040619, 9.757134], [0.431335, 0.073114, 17.562841], [2.330665, 2.770124, 1.951427], [2.330665, 2.802619, 9.757134], [2.330665, 2.835114, 17.562841], [1.59392, 1.185007, 4.207658], [1.59392, 1.217502, 12.013365], [1.59392, 1.249997, 19.819072], [4.35592, 1.609488, 3.598049], [4.35592, 1.641983, 11.403756], [4.35592, 1.674478, 19.209463], [1.16808, 3.947007, 4.207658], [1.16808, 3.979502, 12.013365], [1.16808, 4.011997, 19.819072], [3.93008, 4.371488, 3.598049], [3.93008, 4.403983, 11.403756], [3.93008, 4.436478, 19.209463], [5.092665, 0.024371, 5.85428], [5.092665, 0.056866, 13.659987], [3.193335, 2.786371, 5.85428], [3.193335, 2.818866, 13.659987], [3.193335, 2.851361, 21.465694], [0.0, 0.0, 0.0], [0.0, 0.032495, 7.805707], [0.0, 0.06499, 15.611414], [2.762, 2.794495, 7.805707], [2.762, 2.82699, 15.611414], [0.0, 0.016247, 3.902853], [0.0, 0.048742, 11.70856], [0.0, 0.081237, 19.514267], [2.762, 2.778247, 3.902853], [2.762, 2.810742, 11.70856], [2.762, 2.843237, 19.514267], [2.759976, 0.008124, 1.951427], [2.759976, 0.040619, 9.757134], [2.759976, 0.073114, 17.562841], [0.002024, 2.770124, 1.951427], [0.002024, 2.802619, 9.757134], [0.002024, 2.835114, 17.562841], [2.764024, 0.024371, 5.85428], [2.764024, 0.056866, 13.659987], [5.521976, 2.786371, 5.85428], [5.521976, 2.818866, 13.659987], [-0.002024, 2.851361, 21.465694], [1.380892, 1.472305, 23.468992], [1.379252, 1.472305, 31.48157], [1.377612, 1.472305, 39.494148], [4.140644, 1.470683, 23.468675], [4.139004, 1.470683, 31.481253], [4.137364, 1.470683, 39.493831], [4.135724, 1.470683, 47.506409], [1.382536, 4.232039, 23.469003], [1.380896, 4.232039, 31.481581], [1.379256, 4.232039, 39.494159], [4.142288, 4.230417, 23.468686], [4.140648, 4.230417, 31.481264], [4.139008, 4.230417, 39.493842], [4.137368, 4.230417, 47.50642], [-0.000205, 0.089375, 25.472968], [-0.001845, 0.089375, 33.485546], [-0.003485, 0.089375, 41.498124], [2.760565, 2.851375, 25.470999], [2.758925, 2.851375, 33.483577], [2.757285, 2.851375, 41.496155], [1.377824, 1.470039, 27.474964], [1.376184, 1.470039, 35.487542], [1.374544, 1.470039, 43.50012], [4.142072, 1.468417, 27.475281], [4.140432, 1.468417, 35.487859], [4.138792, 1.468417, 43.500437], [1.379469, 4.234305, 27.474975], [1.377829, 4.234305, 35.487553], [1.376189, 4.234305, 43.500131], [4.143716, 4.232683, 27.475292], [4.142076, 4.232683, 35.48787], [4.140436, 4.232683, 43.500448], [-0.000615, 0.089347, 21.46471], [-0.002255, 0.089347, 29.477288], [-0.003895, 0.089347, 37.489866], [5.518465, 0.089347, 45.502444], [2.760975, 2.851347, 29.479257], [2.759335, 2.851347, 37.491835], [2.757695, 2.851347, 45.504413], [-0.00041, 0.089361, 23.468839], [-0.00205, 0.089361, 31.481417], [-0.00369, 0.089361, 39.493995], [2.76159, 2.851361, 23.468839], [2.75995, 2.851361, 31.481417], [2.75831, 2.851361, 39.493995], [2.762, 2.762, 0.0], [-0.00123, 0.089361, 27.475128], [-0.00287, 0.089361, 35.487706], [-0.00451, 0.089361, 43.500284], [2.76077, 2.851361, 27.475128], [2.75913, 2.851361, 35.487706], [2.75749, 2.851361, 43.500284], [2.761738, 0.089756, 25.471968], [2.760098, 0.089756, 33.484546], [2.758458, 0.089756, 41.497124], [-0.001378, 2.851756, 25.471999], [-0.003018, 2.851756, 33.484577], [5.519342, 2.851756, 41.497155], [2.761442, 0.088966, 21.46571], [2.759802, 0.088966, 29.478288], [2.758162, 0.088966, 37.490866], [2.756522, 0.088966, 45.503444], [-0.001082, 2.850966, 29.478256], [-0.002722, 2.850966, 37.490834], [-0.004362, 2.850966, 45.503412]]}, "structure_after_relaxing_A": {"symbols": ["O", "O", "O", "O", "O", "O", "O", "O", "O", "O", "O", "O", "O", "O", "O", "O", "O", "O", "O", "O", "O", "O", "O", "O", "O", "O", "O", "O", "O", "O", "O", "O", "O", "Sb", "Sb", "Sb", "Sb", "Sb", "Sb", "Sb", "Sb", "Sb", "Sb", "Sb", "Ag", "Ag", "Ag", "Ag", "Ag", "Ag", "Ag", "Ag", "Ag", "Ag", "Ag", "O", "O", "O", "O", "O", "O", "O", "O", "O", "O", "O", "O", "O", "O", "O", "O", "O", "O", "O", "O", "O", "O", "O", "O", "O", "O", "O", "O", "O", "O", "O", "O", "O", "O", "O", "O", "O", "O", "O", "Nb", "Nb", "Nb", "Sb", "Sb", "Sb", "Sb", "Sb", "Sb", "Sb", "Nb", "Nb", "Nb", "K", "K", "K", "K", "K", "K", "K", "K", "K", "K", "K", "K", "K"], "cell": [[5.524, 0.0, 0.0], [0.0, 5.524, 0.0], [-0.00533, 0.089361, 47.506573]], "positions": [[1.200585, 1.616282, 47.323191], [1.16808, 1.625735, 7.500902], [1.150787, 1.672478, 15.342541], [3.93008, 1.201255, 8.110512], [3.911258, 1.220013, 15.924726], [1.550971, 4.379383, 47.324274], [1.59392, 4.387735, 7.500902], [1.600568, 4.431484, 15.297724], [4.35592, 3.963255, 8.110512], [4.373972, 3.975262, 15.887597], [0.365951, -0.035675, 1.954556], [0.431335, 0.040619, 9.757134], [0.385909, 0.021792, 17.558717], [2.394417, 2.726275, 1.955273], [2.330665, 2.802619, 9.757134], [2.367274, 2.925323, 17.557931], [1.612987, 1.15747, 4.184809], [1.59392, 1.217502, 12.013365], [1.601076, 1.260338, 19.645804], [4.385435, 1.629813, 3.6119], [4.35592, 1.641983, 11.403756], [4.365455, 1.696494, 19.274375], [1.148622, 3.919525, 4.18513], [1.16808, 3.979502, 12.013365], [1.153921, 4.003602, 19.8338], [3.899667, 4.391483, 3.61138], [3.93008, 4.403983, 11.403756], [3.906725, 4.473497, 19.339907], [5.098982, 0.01857, 5.855914], [5.092665, 0.056866, 13.659987], [3.186734, 2.780802, 5.856359], [3.193335, 2.818866, 13.659987], [3.045237, 2.815034, 21.486373], [0.019278, -0.021027, -0.007456], [0.0, 0.032495, 7.805707], [-0.005405, 0.060857, 15.608738], [2.762, 2.794495, 7.805707], [2.762011, 2.831756, 15.609397], [-0.004378, 0.008445, 3.903281], [0.0, 0.048742, 11.70856], [0.014995, 0.087953, 19.510327], [2.765767, 2.770512, 3.904576], [2.762, 2.810742, 11.70856], [2.751608, 2.849487, 19.512796], [2.760243, 0.007496, 1.92143], [2.759976, 0.040619, 9.757134], [2.761093, 0.072569, 17.575534], [9.1e-05, 2.7691, 1.921616], [0.002024, 2.802619, 9.757134], [0.000848, 2.831433, 17.574412], [2.762006, 0.017737, 5.853325], [2.764024, 0.056866, 13.659987], [5.523663, 2.779866, 5.853107], [5.521976, 2.818866, 13.659987], [-0.008263, 2.808174, 21.523327], [1.389107, 1.476899, 23.433232], [1.379252, 1.472305, 31.48157], [1.377895, 1.47175, 39.486284], [4.134848, 1.460708, 23.582167], [4.139004, 1.470683, 31.481253], [4.137444, 1.471326, 39.498456], [3.936088, 1.237446, 47.65561], [1.382048, 4.220652, 23.400778], [1.380896, 4.232039, 31.481581], [1.37811, 4.23101, 39.486713], [4.143635, 4.23508, 23.540215], [4.140648, 4.230417, 31.481264], [4.137593, 4.231076, 39.498851], [4.341389, 3.999443, 47.654209], [0.050944, 0.080011, 25.479244], [-0.001845, 0.089375, 33.485546], [0.015391, 0.08896, 41.495558], [2.723291, 2.864839, 25.479392], [2.758925, 2.851375, 33.483577], [2.737668, 2.850821, 41.493906], [1.382726, 1.469632, 27.492133], [1.376184, 1.470039, 35.487542], [1.373486, 1.467279, 43.523858], [4.147337, 1.469679, 27.461619], [4.140432, 1.468417, 35.487859], [4.142638, 1.473116, 43.455979], [1.382563, 4.234244, 27.500339], [1.377829, 4.234305, 35.487553], [1.369713, 4.231813, 43.524143], [4.147497, 4.23415, 27.468841], [4.142076, 4.232683, 35.48787], [4.13206, 4.23991, 43.456102], [-0.12627, 0.174582, 21.487505], [-0.007123, 0.091502, 29.48034], [-0.003895, 0.089347, 37.489866], [5.400665, 0.076459, 45.502349], [2.769532, 2.849728, 29.48206], [2.759335, 2.851347, 37.491835], [2.849198, 2.838073, 45.500931], [-0.011976, 0.092962, 23.476765], [-0.00205, 0.089361, 31.481417], [-0.001779, 0.089377, 39.492906], [2.770778, 2.848865, 23.478844], [2.75995, 2.851361, 31.481417], [2.757619, 2.851358, 39.491998], [2.742861, 2.740897, -0.00358], [0.00377, 0.089687, 27.479685], [-0.00287, 0.089361, 35.487706], [-0.008641, 0.090372, 43.497473], [2.760233, 2.852948, 27.479396], [2.75913, 2.851361, 35.487706], [2.764847, 2.852659, 43.495988], [2.763208, 0.088975, 25.48798], [2.760098, 0.089756, 33.484546], [2.756725, 0.089986, 41.490776], [0.003388, 2.852389, 25.478156], [-0.003018, 2.851756, 33.484577], [5.520463, 2.851493, 41.490874], [2.763069, 0.050524, 21.548176], [2.762775, 0.089732, 29.481072], [2.758162, 0.088966, 37.490866], [2.748904, 0.110029, 45.454684], [-0.000548, 2.851585, 29.48059], [-0.002722, 2.850966, 37.490834], [-0.006153, 2.87047, 45.456086]]}}, "run_times": ["r²SCAN relaxation of a strained layer in the DFT code, 4 runs (20 atoms): 20 to 54 s each on 16 vCPUs (AMD EPYC, Intel Xeon).", "r²SCAN bands and permittivity of a strained layer in the DFT code, 2 runs (20 atoms): 76 to 142 s each on 16 vCPUs (AMD EPYC).", "r²SCAN, HSE06, dielectric-dependent hybrid and spin–orbit levels of a strained layer in the DFT code, 2 runs (20 atoms): 115 to 164 s each on 16 vCPUs (AMD EPYC, Intel Xeon).", "r²SCAN relaxation of the superlattice (120 atoms): 365 s on 16 vCPUs (Intel Xeon)."]}